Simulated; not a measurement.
{"formula": "BaCu2GeSe4", "space_group": "P3_121", "property": "point defect", "of": {"defect": "La on Ba's site"}, "method": {"name": "DD-RSH-CAM supercell at one k-point, with the atoms held where r²SCAN+rVV10 left them after a search in PBEsol, and corrected for its size", "program": "VASP 6.6.1, with our DFT code for the band gap and the permittivities, and pydefect 0.10.1 for the correction", "known_error": "Seventeen donors' levels were 0.19 eV from measured ones on average, but the six deeper than 0.1 eV were 0.4 off and the worst 1.7."}, "notes": ["Charges from +1 to −1 were calculated, in a supercell of 72 atoms whose images lie 11.2 Å apart. There, at one mean-value k-point, away from Γ, VASP relaxed ten defect structures with PBEsol, and then, with r²SCAN+rVV10, the best at each charge that the defect held. A relaxation stops, often at its first step in the second functional, once it is predicted to gain under 4 meV more in the first or 8 meV in the second, and that gain is counted. One that runs out of steps may have up to 50 meV left. The size correction (after Kumagai and Oba) uses a static permittivity of 11.7 to 11.9 by axis.", "Only the nearest neighbours are listed, so longer bonds may be left out.", "A shallow level's depth isn't the hybrid's own, since the model takes its mass and permittivity from the study in r²SCAN.", "The remaining notes are on the crystal's structure and ground state.", "r²SCAN+rVV10 puts Cu's and Ag's filled d levels too high, so such a compound's gap is typically 0.6 to 1.1 eV too narrow, and can close."], "caution": "Some of these results are doubtful; see the notes after them.", "structure": {"cell": {"a": 6.493, "c": 16.159}, "sites": [["Ba", "3a", 0.4508, 0, "1/3"], ["Cu", "6c", 0.0752, 0.4289, 0.4217], ["Ge", "3b", 0.2866, 0, "5/6"], ["Se", "6c", 0.0372, 0.5317, 0.0517], ["Se", "6c", 0.1054, 0.7706, 0.4965]], "relaxed_in": "r²SCAN+rVV10", "starting_structure": "a calculated one from the Materials Project"}, "values": {"host_band_gap_eV": 2.14, "stable_charges": [1, 0], "transition_levels": [{"charges": "+1/0", "above_valence_band_eV": 2.12, "below_conduction_band_eV": 0.01, "kind": "shallow donor"}]}, "ground_state": {"method": "r²SCAN+rVV10", "program": "our DFT code", "energy_above_hull_meV_per_atom": 10, "magnetic_order": "none"}, "notes_on_the_results": {"notes": ["VASP then ran DD-RSH-CAM on three of the defect's structures and on the perfect cell, with the atoms held. Those are the states that were stable in r²SCAN or might become so, with any other spin that lay lowest in PBEsol but that neither of the two could hold, and the hybrid hasn't tested any other charge. The valence-band top is the perfect cell's highest level, moved by r²SCAN's step from its k-point to the true top, and the gap of 2.1 eV is DD-RSH-CAM's by our DFT code. DD-RSH-CAM's share of exact exchange falls from 100% at short range to 12% at long range, which is the inverse of the crystal's electronic permittivity, and is half way between at 0.4 Å. In our tests DD-RSH-CAM gives Cu₂O its measured gap, but makes those of CuCl, CuBr and CuI 0.5 to 0.8 eV too wide.", "As the Fermi level rises through the gap, the defect's charge goes from +1 to 0. (+1/0) is shallow: no deeper state of its electron was found, and a hydrogen-like model with a calculated band mass of 0.14 free-electron masses binds it by roughly 0.014 eV. No negative state was found to be stable in the gap (though the crossing (+1/−1) lies only 0.11 eV inside the conduction band).", "Counting from the valence-band top, the study from r²SCAN+rVV10's energies, in HSE06's gap of 1.7 eV, has (+1/0) shallow, about 0.014 eV from the conduction-band bottom by a hydrogen-like model.", "At a charge of +1, it has 8 Se at 3.13 to 3.24 Å and 6 Cu at 3.56 to 4.04 Å, where Ba had 8 Se at 3.30 to 3.37 Å and 6 Cu at 3.56 to 4.00 Å.", "Where La has a partly filled d or f shell, its levels are less sure, since its structures and spins come from semilocal functionals, and a hybrid too can misplace such a shell. At a charge of −1 the extra electrons spread widely from each of the search's usual starting structures that settled in PBEsol, whose conduction band lies too low. So four distorted starting structures were relaxed again at a k-point where that band lies 0.19 eV higher. None gave a settled structure with those electrons localised in the gap. A DX centre isn't ruled out."]}, "run_times": {"this_property": ["Our DFT code, r²SCAN DFPT permittivity and Born charges with their ground state (24 atoms, 50 k-points, 147-point k-mesh for the density and further k-points of its own for the field's response): 13 s on one H100 GPU.", "Our DFT code, RPA@r²SCAN dielectric matrix at one q-point with its ground state (24 atoms, 4 k-points, 2,461 empty bands, 100 eV screening cutoff): 2.3 min on 16 vCPUs (AMD EPYC).", "Our DFT code, DD-RSH-CAM single point (24 atoms, 36 k-points): 8.6 min on 16 vCPUs (AMD EPYC).", "Our DFT code, DD-RSH-CAM's screened stand-in single point with band energies (24 atoms, 36 k-points, bands at 3 k-points): 6.4 min on 32 vCPUs (AMD EPYC).", "Our DFT code, r²SCAN single point, 2 runs (24 atoms): 37 s (36 k-points) and 69 s (72 k-points) on 4 vCPUs (AMD EPYC).", "Our DFT code, r²SCAN single point with band energies, 2 runs (24 atoms, 50 k-points): 24 s (bands at 7 k-points) and 50 s (bands at 51 k-points) on 16 vCPUs (AMD EPYC).", "Our DFT code, r²SCAN single point with band energies (24 atoms, 50 k-points, bands at 3 k-points): 61 s on 4 vCPUs (AMD EPYC).", "Our DFT code, HSE06 single point with band energies (24 atoms, 36 k-points, bands at 3 k-points): 4.2 min on 32 vCPUs (AMD EPYC).", "Our DFT code, r²SCAN single point with band energies (24 atoms, 50 k-points, bands at 4 k-points): 36 s on 4 vCPUs (AMD EPYC).", "Our DFT code, r²SCAN DFPT Γ-point phonons, permittivity and Born charges with their ground state (24 atoms, 50 k-points, 147-point k-mesh for the density and further k-points of its own for the field's response): 8.6 min on 16 vCPUs (AMD EPYC).", "pydefect, finite-size charge corrections, 12 runs: 2 to 3 s each on 4 vCPUs (AMD EPYC), summing to 31 s.", "Its runs, timed or not, include those on the perfect crystal, and the semilocal search for the defect's structures."]}}